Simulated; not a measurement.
{"material": "amorphous Ti₄₃Nb₂₉Si₂₈ oxide", "nominal_atomic_percent": {"Nb": 9.22, "O": 68.2, "Si": 8.9, "Ti": 13.67}, "how_its_cells_were_made": "The learned potential PET-MAD-S 1.6 cooled 6 melts of about 101 atoms (starting temperature 3800 to 4200 K) at 84 to 93 K/ps, with its pressure corrected to DFT's, to 45% of their starting temperature, and then to 300 K in a few ps. VASP, in r²SCAN+rVV10 without spin, then relaxed each glass's atoms and volume at 0 K. Springs kept the hot anions from pairing. So fast a quench leaves more disorder than a real glass has, and the composition may really crystallise or unmix.", "cell": "Number 5 of 6. One cell's values scatter about the glass's.", "atoms_in_the_cell": {"Nb": 8, "O": 66, "Si": 9, "Ti": 14}, "structure": {"method": "A learned potential's quench, last relaxed in r²SCAN+rVV10 by our DFT code.", "cubic_cell_side_angstrom": 10.804, "positions_angstrom": {"Nb": [[6.18, 7.15, 8.9], [7.0, 6.87, 5.61], [1.47, 0.14, 4.48], [8.87, 1.29, 5.65], [10.64, 2.63, 3.42], [5.5, 10.25, 6.56], [9.8, 10.3, 8.6], [9.43, 8.89, 3.75]], "O": [[8.81, 7.73, 5.19], [2.63, 9.64, 3.73], [1.93, 0.2, 6.36], [5.34, 10.55, 4.49], [10.34, 6.64, 8.8], [2.45, 7.41, 2.47], [6.54, 8.73, 5.59], [10.47, 6.89, 3.35], [8.17, 6.52, 1.16], [2.98, 10.73, 8.88], [1.37, 2.96, 10.22], [1.82, 8.15, 0.09], [6.76, 7.0, 3.65], [5.03, 6.38, 1.31], [2.28, 2.41, 7.8], [0.17, 9.49, 4.65], [3.75, 3.74, 9.51], [5.37, 3.66, 7.31], [0.32, 4.41, 3.94], [7.6, 2.87, 5.96], [8.03, 6.34, 7.15], [1.06, 0.63, 0.48], [2.87, 1.39, 3.98], [10.74, 2.88, 1.54], [7.36, 2.46, 0.57], [0.72, 0.5, 8.74], [8.81, 4.43, 10.2], [7.58, 2.63, 8.76], [5.56, 6.93, 7.08], [3.4, 9.86, 0.52], [7.68, 9.2, 2.99], [7.22, 0.53, 6.52], [10.39, 8.92, 1.99], [0.01, 1.77, 5.18], [2.25, 7.47, 8.15], [10.7, 6.08, 5.96], [1.58, 4.94, 8.66], [4.78, 7.89, 9.97], [6.16, 2.37, 3.69], [2.96, 6.06, 10.69], [3.61, 5.52, 6.47], [6.01, 10.26, 10.77], [5.69, 0.72, 8.48], [6.08, 5.06, 5.27], [8.14, 10.62, 9.44], [4.73, 1.24, 6.33], [4.49, 7.79, 4.25], [9.64, 0.95, 7.29], [9.72, 8.93, 7.36], [5.01, 0.96, 1.81], [2.18, 7.51, 5.24], [5.87, 5.47, 9.67], [0.04, 6.33, 0.43], [6.92, 4.37, 2.53], [7.89, 7.38, 9.57], [8.84, 10.67, 4.54], [8.81, 2.57, 3.76], [10.79, 9.34, 9.86], [4.72, 3.65, 1.22], [6.33, 9.18, 8.24], [5.06, 8.99, 1.97], [9.7, 1.92, 10.21], [4.12, 3.42, 4.97], [0.53, 0.87, 3.0], [4.06, 9.11, 6.69], [8.65, 5.2, 4.52]], "Si": [[8.36, 2.86, 10.15], [6.56, 10.42, 9.29], [2.06, 0.8, 7.84], [4.71, 4.44, 6.05], [10.25, 5.69, 4.45], [4.84, 10.36, 1.07], [2.94, 8.06, 3.91], [0.32, 2.05, 0.2], [2.24, 3.5, 8.99]], "Ti": [[4.43, 4.9, 10.7], [7.38, 3.81, 4.32], [1.41, 6.55, 9.47], [9.12, 6.19, 10.43], [6.42, 2.19, 7.45], [9.72, 7.08, 7.11], [0.65, 7.53, 1.69], [4.53, 1.68, 4.53], [3.31, 7.33, 6.65], [1.71, 10.15, 10.2], [6.68, 6.12, 2.07], [3.7, 7.78, 0.66], [6.01, 2.59, 1.79], [5.95, 9.0, 3.68]]}}, "density": {"method": "The volume that VASP's r²SCAN+rVV10 gave after the learned potential's quench.", "known_error": "It was 4% from the measured density (root mean square) in 45 oxide glasses and dense films.", "g_per_cm3": 3.58}, "thermal_conductivity": {"method": "Calculated by the harmonic theory of Allen and Feldman, in r²SCAN+rVV10 without spin, by our plane-wave PAW DFT code. That relaxed the cell's atoms again at its volume, to 0.003 eV/Å, and found its force constants by perturbation theory, at 500 eV and Γ. They were interpolated to 4×4×4 wavevectors, with the long-ranged forces of the Born charges. A mode's diffusivity sums its couplings to the others by the heat flux, and we gave that sum's delta function a Gaussian's standard deviation of 1.3 meV, which is four spacings of the lower half of the modes. The modes have Bose–Einstein statistics, and the structure is frozen at every temperature. Anharmonicity, the long free paths of sound waves, any electrons' heat and a film's interfaces are left out.", "known_error": "It usually reads low, and it failed its check on films. For about 55 bulk oxide glasses at room temperature, it gave a median 0.8 of the measured value, and 0.65 to 1.1 for eight in ten. About a quarter of those were measured as diffusivities, which we multiplied by our own heat capacities. For 19 oxide and nitride films the median was 0.8 too, but that range was 0.5 to 1.6, and it predicted the changes between one laboratory's films no better than assuming none. In–Zn and In–Ga–Zn oxides read 0.45 to 0.75, and no oxide of Hf or Zr could be checked. Other temperatures are nearly unchecked, and the cold values can be much lower still, as Si₃N₄'s was at 100 K.", "at_300_k_w_per_m_k": 0.916, "along_x_y_and_z_at_300_k_w_per_m_k": [0.954, 0.926, 0.868], "by_temperature_w_per_m_k": {"100 K": 0.427, "150 K": 0.611, "200 K": 0.744, "250 K": 0.843, "300 K": 0.916, "400 K": 1.01, "500 K": 1.07, "600 K": 1.11}}, "dielectric_response": {"method": "Perturbation theory in r²SCAN+rVV10 by our DFT code, on a shifted 2×2×2 mesh, with the ions' part from the harmonic modes at Γ. One soft mode can dominate that part in a cell.", "known_error": "These weren't themselves checked against measurements. In 356 oxide cells both constants were a median 2% above those of a method in VASP, whose static constant erred by about 25% against measured oxides. That one was 1.6 to 1.8 times too high for five of nine films with much La or Zr, and only 0.4 to 0.6 of the four highest measured constants, those of Nb₂O₅, SrTa₂O₆, LaLuO₃ and a bismuth borate.", "electronic_dielectric_constant": 4.17, "static_dielectric_constant": 16.8, "mean_born_charges_e": {"Nb": 5.99, "O": -2.32, "Si": 3.99, "Ti": 4.93}}, "run_times": ["r²SCAN+rVV10 relaxation, perturbation theory with a field and Allen–Feldman sums in our DFT code (97 atoms): 485 s on 16 vCPUs (AMD EPYC)."]}